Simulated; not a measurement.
{"formula": "NiP2", "space_group": "C2/c", "property": "surface energy and band edges", "of": {"face": "(1 0 0)", "termination": "P, with Ni at 0.31 Å beneath it as cut"}, "method": {"name": "r²SCAN on a slab, with HSE06 for the band edges that are marked so", "program": "dft", "known_error": "In our tests on ten faces, ionisation energies were on average 0.4 eV off in HSE06 and 0.8 in r²SCAN, and up to 1.1 and 1.7 too low (MgO), and seven faces' affinities 0.3 and 0.4 eV off on average, and up to 0.9 and 1.2; the surface energy is untested."}, "notes": ["The band edges given are the crystal's own.", "Broken P–P bonds may be left dangling, and a face that rebonds can have a far lower energy and other band edges.", "The surface stress is rough: in our test on one face of a metal, it went from 0.8 to 1.9 N/m with the mesh and the thickness.", "The cut breaks 6.4 P–P (2.23 Å) bonds per nm², for the two new faces together.", "The slab is bare and stoichiometric. A learned potential (PET-OMat) chose its cut and starting positions, from which r²SCAN relaxed it, with its middle held. A reconstruction may have been missed.", "The remaining notes are on the crystal's structure and ground state.", "A real form can lie above another if it is made at high pressure or temperature. DFT can also misrank two forms, as r²SCAN puts rutile above anatase, and hcp Co above bcc."], "caution": "Some of these results are doubtful; see the notes after them.", "structure": {"cell": {"a": 6.472, "b": 5.574, "c": 5.596, "beta": 119.16}, "sites": [["Ni", "4c", 0.25, 0.25, 0], ["P", "8f", 0.1953, 0.115, 0.3332]], "relaxed_in": "r²SCAN", "starting_structure": "a measured one from the Crystallography Open Database", "slab": {"atoms": 42, "thickness_A": 19.8, "surface_cell": {"a": 5.57, "b": 5.6, "gamma": 90.0}}}, "values": {"surface_energy_J_per_m2": 0.95, "ionisation_energy_eV": 5.31, "electron_affinity_eV": 4.82, "ionisation_energy_hse06_eV": 5.69, "electron_affinity_hse06_eV": 4.48, "work_function_eV": 5.03, "gap_at_face_eV": 0.0, "tensile_surface_stress_averaged_over_directions_N_per_m": -0.4, "outer_atoms_move_out_from_slab_middle_A": {"P": -0.38}}, "ground_state": {"method": "r²SCAN", "program": "dft", "energy_above_hull_meV_per_atom": 20, "magnetic_order": "none"}, "notes_on_the_results": {"notes": ["The face has states of its own at the Fermi level. Moments or a larger reconstruction could open a gap and lower the energy.", "HSE06 was run on a mesh that is coarse for a slab with no gap, so its band edges are less sure.", "The remaining notes are on the crystal's structure and ground state.", "The crystal lies 20 meV per atom above another structure of this formula, one built by analogy with a form of CoP₂, in space group Pnnm.", "In r²SCAN, a gap as narrow as this crystal's is often half the real one, or less."]}, "run_times": {"this_property": ["The learned potential PET-OMat, first guess at the structure, which DFT may not use (6 atoms): 9 s on 4 vCPUs (AMD EPYC).", "The learned potential PET-OMat, screening and relaxations of candidate slabs, 3 runs (at most 128 atoms): from 29 s (1 face) to 3.9 min (14 faces) on 16 vCPUs (AMD EPYC), summing to 4.9 min.", "r²SCAN relaxation in a fixed cell (30 atoms, 16 k-points, cell with vacuum, 6 steps): 3 s on one H100 GPU.", "r²SCAN relaxation in a fixed cell (30 atoms, 49 k-points, cell with vacuum, 3 steps): 46 s on 4 vCPUs (AMD EPYC 9R45).", "r²SCAN relaxation in a fixed cell, 7 runs (cell with vacuum): from 12 s (18 atoms, 81 k-points, 5 steps) to 89 s (42 atoms, 49 k-points, 5 steps) on 16 vCPUs, summing to 4.4 min.", "r²SCAN single point, 4 runs (cell with vacuum): from 30 s (18 atoms, 25 k-points) to 77 s (30 atoms, 100 k-points) on 4 vCPUs (Intel Xeon), summing to 3.6 min.", "r²SCAN single point, 8 runs: from 9 s (6 atoms, 2,100 k-points) to 36 s (42 atoms, 100 k-points, cell with vacuum) on 16 vCPUs, summing to 2.9 min.", "HSE06 single point with band energies, 2 runs (6 atoms, 175 k-points): 13 s (bands at 8 k-points) and 20 s (bands at 1 k-point) on 16 vCPUs.", "r²SCAN single point with band energies, 2 runs (6 atoms, bands at 1 k-point): 6 s (175 k-points) and 7 s (216 k-points) on 4 vCPUs (Intel Xeon).", "HSE06 single point, 3 runs (cell with vacuum): from 36 s (18 atoms, 25 k-points) to 1.8 min (30 atoms, 16 k-points) on 16 vCPUs, summing to 3.2 min.", "Together these used 4.6 vCPU-hours and 3 s of an H100.", "These runs were for 3 cuts of its faces together."]}}